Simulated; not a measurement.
{"formula": "K2PtPuO6", "space_group": "Fm-3m", "property": "band gap", "method": {"name": "HSE06, without phonons or spin–orbit coupling", "program": "dft", "known_error": "We have no test on such magnets, and in our tests on four magnetic dioxides of actinides HSE06 missed the measured gap by 0.3 eV on average."}, "notes": ["The least direct gap is taken within one spin.", "HSE06's band edges were sought on its k-mesh, at points where the ground state's bands lie at or near their edges, and where its own levels pointed to a narrower gap. So a place that symmetry doesn't fix is usually taken from those bands, and is only rough.", "HSE06 with spin–orbit coupling isn't set up here for magnets.", "Spin–orbit coupling, which is left out, splits a partly filled f shell, and may change this gap markedly.", "Coordinates of k are in the reciprocal axes of the conventional cell.", "The remaining notes are on the crystal's structure and ground state.", "A partly filled 5f shell has several states in r²SCAN, and a calculation can end in one that is up to 0.1 eV per atom above the lowest, with another gap and another ranking of the magnetic orders.", "r²SCAN puts the filled 5f levels of plutonium too high and the empty ones too low, which can close a gap, and then makes its magnetic order unreliable.", "The ground state's two gaps alone don't show whether spin–orbit coupling has inverted the bands.", "Without a U, r²SCAN can turn an insulating oxide or halide with moments into a metal.", "r²SCAN can give a metal moments that are too large, or that the real one lacks, and can choose the wrong order."], "caution": "Some of these results are doubtful; see the notes after them.", "structure": {"cell": {"a": 8.144}, "sites": [["K", "8c", 0.25, 0.25, 0.25], ["Pt", "4a", 0, 0, 0], ["Pu", "4b", 0.5, 0.5, 0.5], ["O", "24e", 0.2469, 0, 0]], "relaxed_in": "r²SCAN", "starting_structure": "a calculated one from the Alexandria database"}, "values": {"band_gap_eV": 1.93, "gap_type": "indirect", "valence_top_at": "X", "conduction_bottom_at": "near k = (0.4, 0.4, 0)", "least_direct_gap_eV": 2.15, "least_direct_gap_at": "near k = (0.8, 0.4, 0)", "band_gap_with_spin_orbit_eV": null}, "ground_state": {"method": "r²SCAN", "program": "dft", "energy_above_hull_meV_per_atom": 67, "band_gap_eV": 0.0, "band_gap_with_spin_orbit_eV": 0.59, "magnetic_order": "ferromagnetic"}, "notes_on_the_results": {"notes": ["In HSE06's run a moment on Pu fell from 2.06 to 0.00 μB. In many like cases that we examined, a state that kept its moment lay lower in HSE06, so this gap may be a higher state's, and far off.", "Both edges belong to the minority spin.", "HSE06's state is the lower of two that were found with the d or f orbitals filled differently, by 7 meV per atom.", "The moments change markedly in HSE06: one on Pu is 0.00 μB, against 2.06 μB in r²SCAN.", "The structure was relaxed as a metal's, since r²SCAN leaves it no gap.", "The remaining notes are on the crystal's structure and ground state.", "The ground state's moments on plutonium are the spins alone, without the orbital moments that spin–orbit coupling brings. The real moments on plutonium, and their order, may be quite different, or they may vanish.", "The moments vanish in a run with spin–orbit coupling, so the magnetic order that is given may exist only without it."]}, "run_times": {"this_property": ["HSE06 single point with band energies, 2 runs (10 atoms, 5×5×5 k-mesh, bands at 6 k-points, spin-polarised): 2.7 to 2.8 min each on 16 vCPUs (Intel Xeon).", "PBEsol+U single point, 4 runs (10 atoms, 16 k-points, spin-polarised): 4 to 27 s each on 4 vCPUs (Intel Xeon), summing to 43 s.", "PBEsol+U search for the lowest filling of the orbitals (10 atoms, 16 k-points, spin-polarised, light settings): 49 s on 4 vCPUs (Intel Xeon).", "Together these used 94 vCPU-minutes."]}}